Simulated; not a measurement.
{"formula": "SrCaZnIn", "space_group": "F-43m", "property": "surface energy and work function", "of": {"face": "(1 1 0)", "termination": "SrCaZnIn, with SrCaZnIn at 2.74 Å beneath it as cut"}, "method": {"name": "r²SCAN on a slab", "program": "dft", "known_error": "In our r²SCAN tests, work functions were 0.2 eV too low on average and up to 0.7 (37 faces of 16 crystals), and five elements' mean surface energies within 21% of measurement; compounds' are untested."}, "notes": ["The surface stress is rough: in our test on one face of a metal, it went from 0.8 to 1.9 N/m with the mesh and the thickness.", "The slab is bare and stoichiometric. A learned potential (PET-OMat) chose its cut and starting positions, from which r²SCAN relaxed it. A reconstruction may have been missed, and no other thickness was tried."], "values": {"surface_energy_J_per_m2": 0.61, "work_function_eV": 3.06, "tensile_surface_stress_averaged_over_directions_N_per_m": 0.9, "outer_atoms_move_out_from_slab_middle_A": {"Sr": 0.3, "Ca": -0.07, "Zn": -0.33, "In": -0.04}}, "structure": {"cell": {"a": 7.751}, "sites": [["Sr", "4a", 0, 0, 0], ["Ca", "4b", 0.5, 0.5, 0.5], ["Zn", "4c", 0.25, 0.25, 0.25], ["In", "4d", 0.75, 0.75, 0.75]], "relaxed_in": "r²SCAN", "starting_structure": "a calculated one from the Alexandria database", "slab": {"atoms": 24, "thickness_A": 16.4, "surface_cell": {"a": 5.48, "b": 7.75, "gamma": 90.0}}}, "ground_state": {"method": "r²SCAN", "program": "dft", "energy_above_hull_meV_per_atom": 57, "magnetic_order": "none"}, "notes_on_the_results": {"notes": ["The cut breaks 9.4 Sr–Ca (3.88 Å), 4.7 Ca–In (3.36 Å), 4.7 Ca–Zn (3.36 Å), 4.7 Sr–In (3.36 Å) and 4.7 Sr–Zn (3.36 Å) bonds per nm², for the two new faces together."]}, "run_times": {"this_property": ["The learned potential PET-OMat, first guess at the structure, which DFT may not use (4 atoms): 7 s on 4 vCPUs (Intel Xeon).", "The learned potential PET-OMat, screening and relaxations of candidate slabs, 3 runs (at most 112 atoms): from 29 s (1 face) to 3.0 min (9 faces) on 16 vCPUs (AMD EPYC), summing to 4.0 min.", "r²SCAN relaxation in a fixed cell, 6 runs (cell with vacuum): from 14 s (12 atoms, 49 k-points, 5 steps) to 10 min (32 atoms, 28 k-points, 20 steps) on 16 vCPUs (Intel Xeon), summing to 15 min.", "r²SCAN single point, 5 runs: from 22 s (16 atoms, 100 k-points, cell with vacuum) to 69 s (32 atoms, 50 k-points, cell with vacuum) on 16 vCPUs, summing to 3.9 min.", "r²SCAN single point, 6 runs: from 47 s (12 atoms, 100 k-points, cell with vacuum) to 2.0 min (4 atoms, 1,680 k-points) on 4 vCPUs (Intel Xeon), summing to 7.6 min.", "Together these used 6.6 vCPU-hours.", "These runs were for 6 cuts of its faces together."]}}